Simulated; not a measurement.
{"formula": "W2C", "space_group": "P-31m", "property": "surface energy and work function", "of": {"face": "(0 0 0 1)", "termination": "half a plane of C, with 3 W at 1.18 Å beneath it as cut"}, "method": {"name": "r²SCAN on a slab", "program": "dft", "known_error": "In our r²SCAN tests, work functions were 0.2 eV too low on average and up to 0.7 (37 faces of 16 crystals), and five elements' mean surface energies within 21% of measurement; compounds' are untested."}, "notes": ["The surface stress is rough: in our test on one face of a metal, it went from 0.8 to 1.9 N/m with the mesh and the thickness.", "The cut leaves half of one plane on each side, and a face that ends in a whole plane can have very different values.", "The cut breaks 38.0 W–W (2.92 to 2.93 Å) and 12.7 W–C (2.10 Å) bonds per nm², for the two new faces together.", "The slab is bare and stoichiometric. A learned potential (PET-OMat) chose its cut and starting positions, from which r²SCAN relaxed it. A reconstruction may have been missed, and no other thickness was tried.", "The values leave out spin–orbit coupling."], "caution": "The crystal's structure or ground state is in some doubt; see the notes after the results.", "values": {"surface_energy_J_per_m2": 3.05, "work_function_eV": 5.32, "tensile_surface_stress_averaged_over_directions_N_per_m": 2.3, "outer_atoms_move_out_from_slab_middle_A": {"C": -0.17}}, "measured": ["Measured on W2C (phase not stated): work function 3.8 eV.", "Measured on W2C (phase not stated): work function 4.58 eV (Richardson value, A = 190 A/cm2K2, thermionic emission)."], "structure": {"cell": {"a": 5.226, "c": 4.744}, "sites": [["W", "6k", 0.3321, 0, 0.2476], ["C", "1a", 0, 0, 0], ["C", "2d", "1/3", "2/3", 0.5]], "relaxed_in": "r²SCAN", "starting_structure": "a calculated one from the Open Quantum Materials Database", "slab": {"atoms": 54, "thickness_A": 14.2, "surface_cell": {"a": 5.23, "b": 9.05, "gamma": 90.0}}}, "ground_state": {"method": "r²SCAN", "program": "dft", "energy_above_hull_meV_per_atom": 127, "magnetic_order": "none"}, "notes_on_the_results": {"notes": ["Another cut of this face gives 3.13 J/m², as the mean of its two sides.", "The remaining notes are on the crystal's structure and ground state.", "Another structure of this formula, one from the Materials Project in space group Pbcn, lies 16 meV per atom below the crystal."]}, "run_times": {"this_property": ["The learned potential PET-OMat, first guess at the structure, which DFT may not use (9 atoms): 7 s on 4 vCPUs (Intel Xeon).", "The learned potential PET-OMat, screening and relaxations of candidate slabs, 3 runs (at most 112 atoms): from 59 s (1 face) to 4.2 min (12 faces) on 16 vCPUs (AMD EPYC), summing to 6.5 min.", "r²SCAN relaxation in a fixed cell, 6 runs (cell with vacuum): from 18 s (27 atoms, 49 k-points, 6 steps) to 2.1 min (90 atoms, 18 k-points, 7 steps) on 16 vCPUs (AMD EPYC), summing to 5.6 min.", "r²SCAN single point, 12 runs: from 9 s (9 atoms, 1,694 k-points) to 3.3 min (18 atoms, 928 k-points) on 16 vCPUs, summing to 12 min.", "Together these used 6.3 vCPU-hours.", "These runs were for 6 cuts of its faces together."]}}